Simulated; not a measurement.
{"formula": "Ti2CoNiPt2Zn2", "space_group": "P-4m2", "property": "magnetocrystalline anisotropy and orbital moments", "method": {"name": "r²SCAN with spin–orbit coupling, in the projected form, by second variation, summed by tetrahedra", "program": "dft", "known_error": "On 20 ferromagnetic metals in our tests, given their measured structures and orders, it had the measured easy direction for 16 and the anisotropy constant within a factor of two for 10, but another order can reverse its sign. r²SCAN has no unique form for spins that can tilt. On 60 random magnets with small cells, in the DFT code but with smearing, older PAW data and coarser k-meshes, the spin–orbit part in its multicollinear form, which we trust less, differed from the projected form's by a median of 21%, and had the other sign for 6. In the projected form, second variation came within 10% of self-consistent runs for 56 of the 58 of those that had both."}, "notes": ["In the calculated order, spins are opposed in all of the Co–Co pairs at 4.26 Å and in none at 6.03 Å. The real crystal's pattern can be another.", "With so heavy an element, second variation can be a third off a self-consistent result.", "The anisotropy is for 0 K, and includes the dipolar energy. We haven't tested the orbital moments against measurements.", "An element's sites are numbered as they come in the structure.", "The remaining notes are on the crystal's structure and ground state.", "r²SCAN can give a metal moments that are too large, or that the real one lacks, and can choose the wrong order."], "structure": {"cell": {"a": 4.264, "c": 6.039}, "sites": [["Ti", "2g", 0, 0.5, 0.2504], ["Co", "1a", 0, 0, 0], ["Ni", "1c", 0.5, 0.5, 0.5], ["Pt", "1b", 0.5, 0.5, 0], ["Pt", "1d", 0, 0, 0.5], ["Zn", "2g", 0, 0.5, 0.7501]], "relaxed_in": "r²SCAN", "starting_structure": "a calculated one from the Open Quantum Materials Database"}, "values": {"anisotropy_constant_MJ_per_m3": -0.23, "anisotropy_energy_meV_per_magnetic_atom": -0.16, "easy_plane_at_right_angles_to": "c", "direction_is_clear_of_the_k_point_error": true, "orbital_moments_μB": {"spins along c": {"Co": 0.039, "Pt2": 0.009}, "spins along [110]": {"Co": 0.041, "Pt2": 0.018}}}, "ground_state": {"method": "r²SCAN", "program": "dft", "energy_above_hull_meV_per_atom": 0, "magnetic_order": "antiferromagnetic"}, "notes_on_the_results": {"notes": ["Spin–orbit coupling is added to the collinear state by second variation. In r²SCAN the spin moments within atomic spheres are Co ±1.63, Pt2 ±0.07 μB.", "The spins lie in the plane at right angles to c. Along c they cost 0.159 meV per magnetic atom more, so K = −0.233 MJ/m³, to within about 0.067 from the k-points and how they are summed.", "In meV per magnetic atom, the energy along [110] less that along c is made of −0.142 from spin–orbit coupling in second variation with smearing, −0.022 from removing the smearing and +0.004 from the dipolar fields between the atoms (without a sample's shape). Half the change in each element's spin–orbit energy is Ti +0.043, Co +0.037, Ni −0.023, Pt −0.159, Zn −0.017. That splits what two elements cause together equally between them, and would add up to the first part if second order were exact.", "Orbital moments are means over a site's atoms, projected on orthogonalised (Löwdin) atomic orbitals, in second variation, and positive where parallel to the atom's spin.", "The dipolar part is summed over the spin density of the run without spin–orbit coupling. It leaves out each atom's field on itself, taking an atom to be all the points that lie nearest to it.", "In its projected form, r²SCAN sees the spin density only along the direction that is being tested, so a tilt of the spins away from that direction has no exchange field.", "The finest k-mesh has 5,832 points. The directions' energies are summed on it by tetrahedra, which have no smearing but converge more slowly with the k-mesh. The density, the spin and orbital moments and the elements' shares have a Gaussian smearing of 0.1 eV. The PAW data and the cutoff, of 627 eV, are the defaults of the DFT code."]}, "run_times": {"this_property": ["r²SCAN single point (16 atoms, 216 k-points, spin-polarised): 49 s on 8 vCPUs (Intel Xeon).", "NumPy and SciPy, dipolar sum over the spin density: 10 s on 8 vCPUs (Intel Xeon).", "r²SCAN single point with force-theorem magnetic anisotropy, continued from the converged state, 2 runs (16 atoms, 216 k-points, spin-polarised): 9.8 min (1,728-point k-mesh for the non-self-consistent bands) and 20 min (5,832-point k-mesh for the non-self-consistent bands) on 8 vCPUs (Intel Xeon).", "Together these used 4.2 vCPU-hours."]}}